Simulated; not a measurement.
{"formula": "PtS", "space_group": "P4_2/mmc", "property": "phonon spectrum", "method": {"name": "harmonic phonons by finite displacements in r²SCAN", "program": "The DFT code for the forces and phonopy 4.13 for the interpolation, with our own scripts for the force constants and sums", "known_error": "In our tests of r²SCAN on insulators without moments, the highest optical frequency at Γ, without any longitudinal shift, was typically 1.3% from the measured one (91 crystals) and the entropy at 298 K 1.2% (62), with nine in ten within about 6 and 4%, but one soft polar mode was 30% too low."}, "notes": ["The force constants are from frozen waves at 10 distinct wavevectors, on a superlattice that is at least 13 Å across.", "The LO–TO splitting is from Born charges and ε∞ found by perturbation theory with r²SCAN.", "The sums over the modes are given whether or not the crystal survives to each temperature, and leave out anharmonicity and thermal expansion.", "An instability between the calculated wavevectors could be missed, as could a weak one to a uniform strain.", "The Debye temperature is that of a Debye spectrum with the same mean frequency, and can lie far from the usual one, which rests on the sound waves.", "The dispersion's lines are in the reciprocal axes of the conventional cell, and run from Γ up to the wave that doubles the primitive cell. A point with * is interpolated, which is least sure for the lowest branches, and can make a real mode imaginary. At ζ = 0 the longitudinal modes have their shift for that direction.", "The values leave out spin–orbit coupling."], "caution": "The crystal's structure or ground state is in some doubt; see the notes after the results.", "values": {"has_imaginary_modes": false, "highest_frequency_cm-1": 474, "optical_frequencies_at_gamma_cm-1": [109, 109, 164, 318, 318, 401, 404, 404, 474], "frequencies_at_zone_boundary_cm-1": {"Z": [35, 35, 93, 93, 129, 129, 348, 348, 365, 365, 436, 436], "X": [41, 87, 100, 114, 127, 184, 328, 354, 359, 385, 424, 446], "M": [42, 124, 144, 144, 174, 186, 363, 377, 377, 384, 384, 430], "R": [51, 74, 109, 114, 150, 180, 322, 372, 390, 397, 418, 427], "A": [85, 85, 134, 134, 178, 178, 338, 338, 396, 396, 414, 414]}, "dispersion_cm-1": {"(ζ, 0, 0)": {"ζ = 0": [0, 0, 0, 109, 114, 164, 318, 318, 401, 404, 406, 474], "ζ = 1/8*": [4, 19, 52, 108, 119, 161, 320, 324, 398, 399, 406, 472], "ζ = 1/4*": [18, 52, 79, 105, 143, 154, 324, 338, 381, 393, 408, 466], "ζ = 3/8*": [34, 86, 89, 102, 142, 172, 327, 353, 363, 388, 416, 455], "ζ = 1/2": [41, 87, 100, 114, 127, 184, 328, 354, 359, 385, 424, 446]}, "(ζ, ζ, 0)": {"ζ = 0": [0, 0, 0, 109, 114, 164, 318, 318, 401, 404, 406, 474], "ζ = 1/8*": [30, 43, 62, 109, 121, 159, 324, 328, 396, 396, 401, 470], "ζ = 1/4": [65, 83, 102, 126, 146, 151, 340, 352, 381, 386, 389, 457], "ζ = 3/8*": [53, 119, 128, 146, 159, 175, 358, 374, 375, 380, 381, 440], "ζ = 1/2": [42, 124, 144, 144, 174, 186, 363, 377, 377, 384, 384, 430]}, "(0, 0, ζ)": {"ζ = 0": [0, 0, 0, 109, 109, 164, 318, 318, 402, 404, 404, 474], "ζ = 1/8*": [14, 14, 39, 107, 107, 162, 321, 321, 401, 401, 404, 471], "ζ = 1/4*": [25, 25, 75, 101, 101, 156, 328, 328, 390, 390, 411, 462], "ζ = 3/8*": [32, 32, 96, 96, 105, 146, 339, 339, 376, 376, 422, 450], "ζ = 1/2": [35, 35, 93, 93, 129, 129, 348, 348, 365, 365, 436, 436]}}, "density_of_states": {"bin_width_cm-1": 25, "percent_of_modes": [0, 2, 9, 7, 12, 11, 6, 3, 0, 0, 0, 0, 1, 11, 8, 16, 7, 6, 2]}, "mean_frequency_cm-1": 248, "mean_frequency_by_element_cm-1": {"Pt": 128, "S": 368}, "debye_temperature_of_the_mean_frequency_K": 476, "widest_gap_cm-1": 132, "branch_groups": [{"branches": 6, "range_cm-1": [0, 186], "kinetic_energy_percent": {"Pt": 94}}, {"branches": 6, "range_cm-1": [318, 474], "kinetic_energy_percent": {"S": 94}}], "zero_point_energy_meV_per_atom": 46.1, "vibrational_free_energy_meV_per_atom": {"50 K": 46, "100 K": 42, "200 K": 27, "298 K": 3, "600 K": -112, "1000 K": -322}, "vibrational_entropy_J_per_K_mol_atoms": {"50 K": 3.3, "100 K": 9.3, "200 K": 19.8, "298 K": 27.8, "600 K": 43.9, "1000 K": 56.4}, "isochoric_heat_capacity_J_per_K_mol_atoms": {"50 K": 6.0, "100 K": 11.6, "200 K": 18.6, "298 K": 21.6, "600 K": 24.0, "1000 K": 24.6}, "isochoric_specific_heat_at_298_K_J_per_g_K": 0.19, "mean_on_site_force_constant_N_per_m": {"Pt": 251, "S": 267}, "rms_displacement_along_one_axis_at_298_K_Å": {"Pt": 0.075, "S": 0.074}, "rms_displacement_along_one_axis_at_0_K_Å": {"Pt": 0.03, "S": 0.041}, "rms_displacement_by_axis_at_298_K_Å": {"Pt": {"c": 0.063, "perpendicular to c": 0.08}, "S": {"c": 0.064, "perpendicular to c": 0.078}}}, "measured": ["The measured heat capacity is 21.7 J/(K·mol of atoms), at 298 K (quoted by the CRC Handbook of Chemistry and Physics, 2000).", "The measured standard entropy is 27.53 J/(K·mol of atoms), at 298.15 K, from low-temperature heat capacities (Grønvold et al., Journal of Chemical Physics, 1961).", "A measured heat capacity is at constant pressure, and so tends to lie above one at constant volume. It also includes any share of the spins and of the conduction electrons.", "A measured entropy includes any share of the spins and of the conduction electrons, and what expansion adds, which a value at a fixed volume leaves out.", "Measured: heat capacity 43.4 J/(mol K) (cooperite (B17), 298 K).", "Measured: heat capacity 43.4 J/(mol K) (298.15 K).", "Measured: heat capacity 10.37 cal/(mol K), or 21.69 J/(K·mol of atoms) (298 K).", "Measured: standard entropy 55.1 J/(mol K), or 27.6 J/(K·mol of atoms) (cooperite, 298.15 K).", "Measured: standard entropy 55.1 J/(mol K) (cooperite, 298.15 K).", "Measured: standard entropy 27.6 J/(K·mol of atoms) (cooperite, 298.15 K)."], "structure": {"cell": {"a": 3.495, "c": 6.112}, "sites": [["Pt", "2c", 0, 0.5, 0], ["S", "2e", 0, 0, 0.25]], "relaxed_in": "r²SCAN", "starting_structure": "a measured one from the Crystallography Open Database"}, "ground_state": {"method": "r²SCAN", "program": "dft", "energy_above_hull_meV_per_atom": 0, "magnetic_order": "none"}, "notes_on_the_results": {"notes": ["The optical frequencies at Γ are without the shift of the longitudinal modes, which takes none above the highest.", "The zone's boundary is listed only where a wave doubles the cell. The softest mode there has 79% of its kinetic energy on Pt and 21% on S, and moves the atoms mostly perpendicular to c. S moves furthest.", "The remaining notes are on the crystal's structure and ground state.", "Learned potentials relaxed some other structures of this formula and put them higher, and DFT didn't calculate them, so one may still be lower.", "At its size, the gap in r²SCAN is typically 20 to 40% too narrow, by our tests, and can be under half the real one."]}, "run_times": {"this_property": ["r²SCAN single point, 5 runs (4 atoms, 864 k-points): 9 to 29 s each on 4 vCPUs (AMD EPYC), summing to 1.9 min.", "r²SCAN single point, 21 runs: from 11 s (8 atoms, 432 k-points) to 39 s (16 atoms, 216 k-points) on 16 vCPUs (AMD EPYC), summing to 8.2 min.", "r²SCAN DFPT permittivity and Born charges with their ground state (4 atoms, 486 k-points, 11×11×11 k-mesh for the density and further k-points of its own for the field's response): 46 s on 4 vCPUs (AMD EPYC).", "phonopy, phonon spectrum and thermal properties from given force constants (4 atoms): 2 s on 4 vCPUs (Intel Xeon).", "phonopy, phonon density of states from given force constants (4 atoms): 2 s on 4 vCPUs (Intel Xeon).", "phonopy, phonon dispersion from given force constants (4 atoms): 2 s on 4 vCPUs (Intel Xeon).", "Together these used 2.4 vCPU-hours."]}}